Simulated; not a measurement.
{"formula": "Eu2Cu(SO4)2(TeO3)2", "space_group": "P-1", "property": "surface energy and work function", "of": {"face": "(0 0 1)", "termination": "half a plane of Cu, with O at 0.44 Å beneath it as cut"}, "method": {"name": "r²SCAN on a slab", "program": "dft", "known_error": "In our r²SCAN tests on four faces of Fe and Ni, work functions were 0.25 to 1.0 eV too low, and Fe's mean surface energy matched measurement; other magnets' are untested."}, "notes": ["The slab was started in the crystal's magnetic order, and no other was tried at the face.", "Its f electrons can settle in other orbitals than the crystal's, which isn't checked directly. In our tests that moved a metal's surface energy by about 0.1 J/m², and made an oxide's far too high.", "The surface stress is rough: in our test on one face of a metal, it went from 0.8 to 1.9 N/m with the mesh and the thickness.", "The moments are sizes, for each element's outermost atoms, however deep those lie. Each is within a sphere whose radius is about 0.4 of its atom's shortest bond, so a change in that bond at the face changes the value by that alone.", "The cut leaves half of one plane on each side, and a face that ends in a whole plane can have very different values.", "The cut breaks 7.3 Cu–O (1.91 to 2.36 Å) bonds per nm², for the two new faces together.", "The slab is bare and stoichiometric. A learned potential (PET-OMat) chose its cut and starting positions, from which r²SCAN relaxed it. A reconstruction may have been missed, and no other thickness was tried.", "The values leave out spin–orbit coupling.", "The remaining notes are on the crystal's structure and ground state.", "r²SCAN can make the volume of a compound of divalent Eu 5% too small. It also binds trivalent Eu too weakly, by about 0.6 eV for each Eu atom beyond its usual error, in our test against measurement.", "r²SCAN can give a metal moments that are too large, or that the real one lacks, and can choose the wrong order."], "caution": "Some of these results are doubtful; see the notes after them.", "structure": {"cell": {"a": 5.169, "b": 7.976, "c": 8.287, "alpha": 61.48, "beta": 74.55, "gamma": 85.27}, "sites": [["Eu", "2i", 0.0646, 0.2506, 0.5178], ["Cu", "1a", 0, 0, 0], ["Te", "2i", 0.4932, 0.729, 0.1482], ["S", "2i", 0.2609, 0.7443, 0.7556], ["O", "2i", 0.1567, 0.5835, 0.7435], ["O", "2i", 0.1367, 0.7421, 0.937], ["O", "2i", 0.1888, 0.9191, 0.5957], ["O", "2i", 0.2538, 0.9288, 0.1486], ["O", "2i", 0.2677, 0.5627, 0.3858], ["O", "2i", 0.2635, 0.1796, 0.7714], ["O", "2i", 0.4454, 0.2642, 0.2726]], "relaxed_in": "r²SCAN", "starting_structure": "a measured one from the Crystallography Open Database", "slab": {"atoms": 84, "thickness_A": 14.1, "surface_cell": {"a": 7.98, "b": 10.34, "gamma": 94.7}}}, "values": {"surface_energy_J_per_m2": 0.58, "work_function_eV": 6.58, "tensile_surface_stress_averaged_over_directions_N_per_m": 0.1, "outer_atoms_move_out_from_slab_middle_A": {"Cu": -0.44}, "moment_within_spheres_of_topmost_atoms_μB": {"Cu": 0.59, "Eu": 6.04}, "their_moment_within_spheres_in_the_crystal_μB": {"Cu": 0.5, "Eu": 6.09}}, "ground_state": {"method": "r²SCAN", "program": "dft", "energy_above_hull_meV_per_atom": 0, "magnetic_order": "ferromagnetic", "kind_of_order_is_decided_in_this_method": false}, "notes_on_the_results": {"notes": ["Relaxing moves O atoms by up to 1.1 Å, so the values are of a face that has rearranged, and may no longer end as it was cut.", "Another cut of this face gives 0.67 J/m².", "The remaining notes are on the crystal's structure and ground state.", "Its Eu has a moment of about 6 μB, which marks it as trivalent, or nearly so. The real trivalent ion has no moment in its ground state, since its orbital moment, which is left out here, cancels its spin. r²SCAN also puts its one empty majority-spin 4f level at or just above the Fermi level, which closes any real gap or makes it far too narrow.", "The magnetic order is undecided, since the lowest states are too close to rank with confidence.", "The ground state's Fermi level lies about 0.2 eV below a gap of about 1.0 eV, with 2 holes between them for every 21 atoms. r²SCAN puts europium's filled 4f states too high, which often closes a gap, and then makes its magnetic order unreliable. In that functional the crystal's electrons nearly fill whole bands, so the real one may well be a semiconductor."]}, "run_times": {"this_property": ["The learned potential PET-OMat, first guess at the structure, which DFT may not use (21 atoms): 14 s on 4 vCPUs (AMD EPYC).", "The learned potential PET-OMat, screening and relaxations of candidate slabs, 3 runs (at most 96 atoms): from 2.6 min (1 face) to 7.7 min (14 faces) on 16 vCPUs, summing to 14 min.", "r²SCAN relaxation in a fixed cell, 4 runs (spin-polarised, cell with vacuum): from 2.5 min (42 atoms, 35 k-points, 8 steps) to 8.3 min (84 atoms, 20 k-points, 8 steps) on 16 vCPUs (AMD EPYC), summing to 18 min.", "r²SCAN single point, 8 runs (spin-polarised): from 2.5 min (42 atoms, 77 k-points, cell with vacuum) to 7.7 min (84 atoms, 42 k-points, cell with vacuum) on 16 vCPUs, summing to 34 min.", "r²SCAN single point with band energies (42 atoms, 77 k-points, bands at 29 k-points, spin-polarised, cell with vacuum): 4.0 min on 16 vCPUs (AMD EPYC).", "Together these used 19 vCPU-hours.", "These runs were for 4 cuts of its faces together."]}}